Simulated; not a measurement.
{"formula": "Ag2NbVS4", "space_group": "P-6m2", "property": "plasma frequency and Fermi velocity", "method": {"name": "r²SCAN", "program": "The DFT code and BoltzTraP2 26.3.1", "known_error": "In our tests on 28 metals, its plasma frequencies missed the measured ones by 13% in the median and were mostly too high, most of all in the magnets Fe and FeSn, at 1.7 and 2.6 times the measured."}, "notes": ["BoltzTraP2 interpolated the bands from 338 irreducible k-points. The sums over the Fermi surface are at 300 K, without spin–orbit coupling, averaged over magnetic domains. The plasma frequency is Drude's, unscreened. All electrons are taken to have one mean free path λ, which isn't calculated. Correlations that make electrons heavier are left out.", "These are the figures of the magnetic order that is given, and can change much with that order.", "The remaining notes are on the crystal's structure and ground state.", "r²SCAN can give a metal moments that are too large, or that the real one lacks, and can choose the wrong order."], "caution": "Some of these results are doubtful; see the notes after them.", "structure": {"cell": {"a": 3.314, "c": 15.515}, "sites": [["Ag", "2g", 0, 0, 0.2546], ["Nb", "1c", "1/3", "2/3", 0], ["V", "1f", "2/3", "1/3", 0.5], ["S", "2g", 0, 0, 0.1004], ["S", "2g", 0, 0, 0.4083]], "relaxed_in": "r²SCAN", "starting_structure": "a calculated one from the Open Quantum Materials Database"}, "values": {"plasma_frequency_eV": 0.7, "rms_fermi_velocity_1e5_m_per_s": 2.28, "resistivity_times_mean_free_path_1e-16_ohm_m2": 242, "lowest_plasma_frequency_eV": 0.67, "highest_plasma_frequency_eV": 0.71, "resistivity_times_mean_free_path_along_best_axis_1e-16_ohm_m2": 221, "resistivity_times_mean_free_path_along_worst_axis_1e-16_ohm_m2": 297}, "ground_state": {"method": "r²SCAN", "program": "dft", "energy_above_hull_meV_per_atom": 16, "magnetic_order": "antiferromagnetic"}, "notes_on_the_results": {"notes": ["The plasma frequency is 0.71 eV in the ab plane and 0.67 along c, with a root mean square of 0.70. On their own k-mesh, these sums have 0.066 states per eV and atom at the Fermi level.", "The resistivity times λ is 221 × 10⁻¹⁶ Ω m² in the ab plane and 297 along c, with a harmonic mean of 242.", "In this method it has few carriers, whose number rests on a slight overlap of the bands, so these figures are only rough.", "The remaining notes are on the crystal's structure and ground state.", "In its magnetic order, a distortion strains the crystal by up to 0.3% and shifts atoms by up to 0.05 Å, which is averaged out in the structure that is given.", "The ground state's bands, in r²SCAN, touch or overlap only slightly, and that functional can close a real gap."]}, "run_times": {"this_property": ["r²SCAN single point with band energies, 5 runs (16 atoms, 512 k-points, spin-polarised): from 49 s (bands at 60 k-points) to 94 s (bands at 338 k-points) on 16 vCPUs (AMD EPYC), summing to 5.8 min.", "BoltzTraP2, band interpolation and Boltzmann transport, 3 runs (16 atoms, 8 bands): from 2 s (60 irreducible k-points) to 3 s (338 irreducible k-points) on 4 vCPUs (AMD EPYC), summing to 7 s.", "Together these used 92 vCPU-minutes."]}}